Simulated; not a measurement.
{"formula": "Mg6Sn2Si", "space_group": "Immm", "property": "effective masses", "method": {"name": "r²SCAN without spin–orbit coupling or phonons, as the bare bands' conductivity masses, averaged over each edge's carriers at 300 K", "program": "The DFT code and BoltzTraP2 26.3.1", "known_error": "In our tests against HSE06 with spin–orbit coupling, r²SCAN's mean masses were 8% off for the electrons of 12 semiconductors and 13% off for the holes of nine, which were mostly too light."}, "notes": ["A carrier's mass is the harmonic mean over directions.", "The distance to the next band is the least at one k-point, among the states within 0.1 eV of the edge.", "Spin–orbit coupling on its heavy atoms can change the masses markedly.", "Coordinates of k are in the reciprocal axes of the conventional cell."], "caution": "The crystal's structure or ground state is in some doubt; see the notes after the results.", "values": {"electron_mass_mₑ": 0.25, "electron_masses_by_direction_mₑ": {"along a": 0.13, "along b": 0.42, "along c": 0.52}, "electron_density_of_states_mass_mₑ": 0.6, "effective_density_of_conduction_states_at_300_K_per_cm3": 1.2e+19, "conduction_bottom_at": "zone-boundary point k = (0, 0, 1)", "distance_to_the_next_conduction_band_eV": 0.02, "hole_mass_mₑ": 0.29, "hole_masses_by_direction_mₑ": {"along a": 0.15, "along b": 0.35, "along c": 1.4}, "hole_density_of_states_mass_mₑ": 0.7, "effective_density_of_valence_states_at_300_K_per_cm3": 1.5e+19, "valence_top_at": "Γ", "distance_to_the_next_valence_band_eV": 0.01}, "structure": {"cell": {"a": 4.684, "b": 6.629, "c": 14.027}, "sites": [["Mg", "4g", 0, 0.2629, 0], ["Mg", "8l", 0, 0.2428, 0.3399], ["Sn", "4i", 0, 0, 0.1662], ["Si", "2c", 0.5, 0.5, 0]], "relaxed_in": "r²SCAN", "starting_structure": "a calculated one from the Materials Project"}, "ground_state": {"method": "r²SCAN", "program": "dft", "energy_above_hull_meV_per_atom": 11, "magnetic_order": "none"}, "notes_on_the_results": {"notes": ["The remaining notes are on the crystal's structure and ground state.", "In r²SCAN, a gap as narrow as this crystal's is often half the real one, or less."]}, "run_times": {"this_property": ["r²SCAN single point with band energies, 2 runs (9 atoms, 120 k-points): 10 s (bands at 1 k-point) and 12 s (bands at 50 k-points) on 4 vCPUs (AMD EPYC).", "r²SCAN single point with band energies, 5 runs (9 atoms, 120 k-points): from 8 s (bands at 268 k-points) to 10 s (bands at 320 k-points) on 16 vCPUs (AMD EPYC), summing to 47 s.", "BoltzTraP2, band interpolation and Boltzmann transport (9 atoms, 6 bands, 791 irreducible k-points): 25 s on 4 vCPUs (AMD EPYC).", "Together these used 16 vCPU-minutes."]}}